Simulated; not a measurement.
{"formula": "Mn2O3", "space_group": "Pbca", "property": "relaxed structure and ground state", "method": {"name": "PBE+U (U = 3.9 eV on Mn)", "program": "dft", "in_general": "The crystal is relaxed with density functional theory in a plane-wave PAW code, using PBE+U, with spin. That is PBE, a GGA functional, with Dudarev's U of 2.4 eV on V, 2.8 eV on Cr, 3.9 eV on Mn, 3.5 eV on Fe, 3.32 eV on Co, 6.2 eV on Ni, 4.38 eV on Mo and 6.2 eV on W. DFT starts from a learned potential's guess (PET-MAD or PET-OMat) where that lies near the starting structure, and from the starting structure too where the guess goes far. A few collinear magnetic orders are tried wherever a moment survives, and the relaxation keeps the starting symmetry unless such an order, or an order of the orbitals, lowers it. All this is at 0 K, for perfectly ordered crystals, without zero-point energy, spin–orbit coupling or long-range dispersion forces. Each U acts on the metal's d orbitals, made orthogonal to its neighbours' orbitals. The values are those that Wang et al. use (2021, Sci. Rep. 11, 15496), but we refitted V's, Cr's and Fe's to measured enthalpies, since theirs act on other orbitals and are too strong on these. With a U the d electrons can settle in several states. So where a magnetic ion's electrons have a choice of orbitals, or a magnet has little or no gap, the DFT code searches for the lowest state within the cell. Where its orbitals have less symmetry than the crystal, the atoms are free to follow.", "caveats": ["The reference energies of O₂, F₂, Cl₂ and each metal with a U, and most values of U, were fitted to measured formation enthalpies, which may have included this crystal's."]}, "caution": "Some of these results are doubtful; see the notes after them.", "structure": {"cell": {"a": 9.622, "b": 9.629, "c": 9.59}, "sites": [["Mn", "4a", 0, 0, 0], ["Mn", "4b", 0, 0, 0.5], ["Mn", "8c", 0.0093, 0.2468, 0.2161], ["Mn", "8c", 0.2137, 0.0013, 0.7545], ["Mn", "8c", 0.2429, 0.7147, 0.0074], ["O", "8c", 0.0796, 0.6264, 0.1485], ["O", "8c", 0.0876, 0.1286, 0.8597], ["O", "8c", 0.1214, 0.6453, 0.4192], ["O", "8c", 0.1378, 0.1482, 0.5926], ["O", "8c", 0.1419, 0.5836, 0.8775], ["O", "8c", 0.1527, 0.0874, 0.1367]], "relaxed_in": "PBE+U (U = 3.9 eV on Mn)", "starting_structure": "a measured one from the Crystallography Open Database", "before_relaxation": {"space_group": "Pbca", "cell": {"a": 9.405, "b": 9.423, "c": 9.416}, "sites": [["Mn", "4a", 0, 0, 0], ["Mn", "4b", 0, 0, 0.5], ["Mn", "8c", 0.0059, 0.2475, 0.2152], ["Mn", "8c", 0.2147, 0.0013, 0.753], ["Mn", "8c", 0.2456, 0.7149, 0.0046], ["O", "8c", 0.0805, 0.6276, 0.1492], ["O", "8c", 0.0851, 0.1299, 0.8557], ["O", "8c", 0.1241, 0.6469, 0.4196], ["O", "8c", 0.1343, 0.1471, 0.5869], ["O", "8c", 0.1443, 0.5824, 0.8745], ["O", "8c", 0.1503, 0.0847, 0.133]]}}, "values": {"volume_Å3_per_atom": 11.11, "density_g_per_cm3": 4.72, "formation_energy_eV_per_atom": -1.95, "band_gap_eV": 0.0, "magnetic_order": "ferromagnetic", "net_spin_moment_μB_per_formula_unit": 8.0, "largest_atomic_spin_moment_μB": 3.53}, "measured": ["Measured at an unlisted temperature: a = 9.405 Å, b = 9.423 Å and c = 9.416 Å (Geller, Acta Crystallographica B, 1971; COD 9007520). The relaxed volume is 6.5% larger. In the measured cell, the relaxed fractional coordinates put every atom within 0.07 Å of its measured place."], "notes_on_the_results": {"notes": ["Relaxed Mn₂O₃: space group Pbca, 80 atoms in the primitive cell, 11.11 Å³ per atom, 4.72 g/cm³", "Neighbours: Mn1 and Mn2 have 6 O at 1.97 to 2.14 Å [MnO₆ octahedron, angles 83 to 97°]. Mn3, Mn4 and Mn5 have 6 O at 1.91 to 2.36 Å. O1, O3, O4 and O6 have 4 Mn at 1.91 to 2.30 Å. O2 and O5 have 4 Mn (3 at 1.97 to 2.02 and 1 at 2.31 to 2.36 Å). The shortest Mn–Mn distance is 3.12 Å.", "Formation energy: −1.950 eV per atom, from Mn's fitted energy and O₂'s fitted energy.", "Magnetism: ferromagnetic, with a net moment of 8.00 μB per formula unit (μ₀M = 1.679 T). The moments within atomic spheres, whose radii are about 0.4 of each atom's shortest bond and so grow with it, are Mn1 3.53, Mn2 3.52, Mn3 3.50, Mn4 3.46, Mn5 3.49, O1 −0.09, O2 −0.10, O3 −0.10, O4 −0.07, O5 −0.10, O6 −0.07 μB.", "This is the lowest state found from 38 collinear starts. On the structure relaxed from parallel spins, rougher runs with fewer k-points give the states these energies in meV per Mn, by the share of pairs that are opposed: parallel, 0; half of Mn2–Mn5 at 3.12 Å, none of Mn1–Mn4 at 3.13 Å, none of Mn3–Mn4 at 3.14 Å, half of Mn1–Mn5 at 3.61 Å, none of Mn2–Mn3 at 3.61 Å and none of Mn2–Mn4 at 3.62 Å, +22; none of Mn2–Mn5 at 3.12 Å, none of Mn1–Mn4 at 3.13 Å, all of Mn3–Mn4 at 3.14 Å, all of Mn1–Mn5 at 3.61 Å, none of Mn2–Mn3 at 3.61 Å and none of Mn2–Mn4 at 3.62 Å, +33; all of Mn2–Mn5 at 3.12 Å, none of Mn1–Mn4 at 3.13 Å, none of Mn3–Mn4 at 3.14 Å, none of Mn1–Mn5 at 3.61 Å, all of Mn2–Mn3 at 3.61 Å and all of Mn2–Mn4 at 3.62 Å, +38. With each relaxed and with the full k-points, the best other state lies 19.5 meV per Mn higher. The list leaves out further states, from +37 up.", "Occupations of the d shells' natural orbitals, out of 1 for each spin, with U = 3.9 eV on Mn: Mn1, majority 0.99 × 3, 0.94, 0.60 and minority 0.20, 0.15, 0.06, 0.05, 0.04; Mn2, majority 0.99 × 3, 0.94, 0.60 and minority 0.20, 0.15, 0.06, 0.05, 0.04; Mn3, majority 0.99 × 3, 0.98, 0.59 and minority 0.21, 0.11, 0.06 × 2, 0.05; Mn4, majority 0.99 × 3, 0.97, 0.59 and minority 0.22, 0.12, 0.06 × 2, 0.05. Other sites are left out.", "These electrons may settle in several states, and this is the lowest that a search found in this cell.", "Band gap (PBE+U): none, or under 0.05 eV, as the valence and conduction bands touch or nearly do. The density of states at the Fermi level, averaged over about 0.1 eV, is 0.09 per eV per atom. Its spin polarisation is 100%, in favour of the majority spin. It is a half-metal: the minority spin has a gap of 4.63 eV, with the Fermi level 1.97 eV above the gap's lower edge."]}, "run_times": {"this_calculation": ["The learned potential PET-OMat, first guess at the structure, which DFT may not use (80 atoms): 12 s on 4 vCPUs (Intel Xeon).", "PBE+U single point, 45 runs (spin-polarised): from 21 s (80 atoms, 8 k-points, light settings) to 6.4 min (80 atoms, 54 k-points) on 16 vCPUs, summing to 50 min.", "PBE+U search for the lowest filling of the orbitals, 2 runs (80 atoms, 4 k-points, spin-polarised, light settings): 2.4 to 12 min each on 4 vCPUs.", "PBE+U relaxation, 4 runs (80 atoms, spin-polarised): from 1.8 min (3×3×3 k-mesh, 6 steps) to 4.2 min (54 k-points, 8 steps) on 16 vCPUs, summing to 12 min.", "PBE+U single point with band energies, 3 runs (80 atoms, 96 k-points, spin-polarised): from 75 s (bands at 4 k-points) to 2.8 min (bands at 43 k-points) on 16 vCPUs (AMD EPYC), summing to 6.5 min.", "Together these used 19 vCPU-hours."]}}